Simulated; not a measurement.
{"formula": "La2ZnSnO6", "space_group": "R-3", "property": "electronic permittivity and Born charges", "method": {"name": "HSE06 perturbation theory, with the ions held, on the structure from r²SCAN", "program": "dft", "known_error": "In our tests of HSE06 on 19 crystals without moments, the electronic permittivity was typically 2% from the measured one, and at worst 35% too low."}, "notes": ["The indices and the reflectance, at normal incidence, hold well below the gap and above the vibrations, and the polarisability is by Clausius and Mossotti's relation. A single permittivity is a mean over directions, and the single index and the reflectance follow from the mean electronic permittivity. The principal indices are listed lowest first, and the birefringence is their spread.", "Tensors have x along a and y in the plane of a and b, and a Born tensor is that of the atom at its site's listed position, with a row for each direction of the field.", "The values leave out spin–orbit coupling.", "The remaining notes are on the crystal's structure and ground state.", "The gap in r²SCAN is typically 20 to 30% too narrow, by our tests."], "caution": "Some of these results are doubtful; see the notes after them.", "structure": {"cell": {"a": 5.743, "c": 13.698}, "sites": [["La", "6c", 0, 0, 0.2499], ["Zn", "3a", 0, 0, 0], ["Sn", "3b", 0, 0, 0.5], ["O", "18f", 0.0057, 0.4165, 0.2503]], "relaxed_in": "r²SCAN", "starting_structure": "a calculated one from the Alexandria database"}, "values": {"electronic_permittivity": 4.29, "refractive_index": 2.07, "principal_refractive_indices": [2.018, 2.098, 2.098], "birefringence": 0.079, "reflectance_below_the_gap": 0.122, "electronic_polarisability_Å3_per_formula_unit": 16.3, "electronic_permittivity_tensor": [[4.4, 0, 0], [0, 4.4, 0], [0, 0, 4.07]], "born_charges_e": [{"site": "La", "mean": 4.16, "tensor": [[4.42, 0.09, 0], [-0.09, 4.42, 0], [0, 0, 3.66]]}, {"site": "Zn", "mean": 2.51, "tensor": [[2.59, 0.02, 0], [-0.02, 2.59, 0], [0, 0, 2.35]]}, {"site": "Sn", "mean": 3.96, "tensor": [[4.04, -0.21, 0], [0.21, 4.04, 0], [0, 0, 3.81]]}, {"site": "O", "mean": -2.47, "tensor": [[-2.4, 0.03, 0.13], [0.03, -2.76, 0.14], [0.15, 0.19, -2.25]]}]}, "ground_state": {"method": "r²SCAN", "program": "dft", "energy_above_hull_meV_per_atom": 38, "magnetic_order": "none"}, "notes_on_the_results": {"notes": ["The structure's stability wasn't tested in HSE06. In r²SCAN a vibration at Γ is imaginary, at 30i cm⁻¹."]}, "run_times": {"this_property": ["HSE06 single point (10 atoms, 3×3×3 k-mesh): 11 s on 16 vCPUs (Intel Xeon).", "HSE06 DFPT permittivity and Born charges with their ground state (10 atoms, 3×3×3 k-mesh, further k-points of its own for the field's response): 38 s on 16 vCPUs (Intel Xeon).", "Together these used 13 vCPU-minutes."]}}